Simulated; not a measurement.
{"kind": "the pinning of a ferroelectric domain wall by a point defect", "material": "ZrO₂", "phase": "the polar orthorhombic phase (Pca2₁), with its long axis a, its polar and spacer layers of oxygen stacked along b, and its polar axis c. Its non-polar parent is taken as the cubic fluorite", "condition": "on its own relaxed lattice", "wall": "180° wall on (010), with the tetragonal pattern reversed and the polar layers in register, which is locally Pbca", "domains": "B is A under the operation (a,b,−c) about a cation's site of the cubic fluorite. The tetragonal pattern is the oxygen columns' alternating shift along a.", "route": "As the wall moves, the threefold oxygens pass through the cations' plane, into the next tetrahedron along c. A layer that is half switched shears towards the monoclinic phase, and isn't counted as a form of this wall.", "defect": "La in place of Zr paired with a vacancy of O, with a charge of +1", "site": "at (0, 0, 0) and (−0.25, −0.25, −0.25) of the non-polar parent's cell. The oxygen's site has 3 cation neighbours in A and 3 in B", "method": "Plane-wave PAW DFT at 0 K, with no applied field and no zero-point energy, in our DFT code, whose builds are named with the runs below. The main method is r²SCAN+rVV10, on whose forces the structures were relaxed. The periodic cell has 168 sites and two walls, and is 35 Å long. Its vectors are held at the clean cell's, midway through a step. The defect repeats every 7.3 Å along the wall, one to 54 Å², and every energy is for that area. A uniform background balances its charge, with no correction. Its images make a charged sheet, whose field can attract a wall that is more polarisable than a domain. One wall was put at 4 places, 5.1 Å apart. At each, the defect began on its own site, wherever the switching had carried that, and its diffusion wasn't searched. Deep in a domain the defect lies 12.0 Å or more from either wall. Each time DFT relaxed it, the learned potential PET-MAD then relaxed 11 shaken copies, and DFT tried the lowest other forms that it found, and those from the wall's other places, if any. PET-MAD also relaxed up to 23 starts each time with one nearby oxygen moved by about 1 Å. DFT tried up to three low forms from those, and any like forms from the other places, short of a hop, which lowered none of the structures. Switching carries one part of the defect along, and a wall that leaves it behind wasn't calculated. A wall's stated distance leaves out any slide or lean of under a fifth of a step. At its lowest place, the host's moves and any empty site count from a clean cell whose wall lies only about there, which can shift them by 0.1 Å or more. A climbing elastic band joins each place to the next. It began on the clean wall's path, and on another too where PET-MAD found a lower one from other orders of the moving rows. The values in r²SCAN, PBEsol, LDA and HSE06 are single points on the main method's structures, stretched to each one's own lattice, which tend to agree better than separate relaxations would. Our DFT code's energies are on a shifted 2×2×1 k-mesh, at a cutoff of 540 eV (510 in HSE06). Its search for lower electronic states was on for each of those points, which were closed shells, without spin.", "numerical_checks": "For 55 cases in AlN, GaN and ZnO, a cell of 1.5 or 2 times the area, with longer columns, changed 54 bindings by 0.012 eV on average (7% of their mean size, and 0.15 eV at most, though some under 0.04 eV rose by half or more), and one by 0.22 eV, or 46% (GaN's N vacancy with a charge of +3, which took another form in the wider cell). But the barrier through the defect, less the clean wall's, fell in 46 of the 47 that have one, on average by about 100% of its mean size, and in nine enough to change its sign. For three defects in PbTiO₃, at 2.25 times the area, those two changes were 27% and 87%. For six at HfO₂'s Pbca wall, at twice the area, they were 7% and 104%, and for a charged vacancy the second changed sign. At another of HfO₂'s (010) walls three bindings fell by 8 to 38%, most for a charged vacancy that had held the wall partway through a step. So barriers, and such bindings, hold only for the cell that is named. Other walls of fluorites, and the niobates, hadn't been compared so. In 16 cases VASP's bindings on the same structures differed by 4% on average. Three times as many shaken copies changed none of 15 defects in AlN, HfO₂ and PbTiO₃ by over 1 meV, but shakes can miss a lower form altogether. Only fluorites can have had such starts, and the method says if they did. ", "series": ["The 180° wall on (010), with the tetragonal pattern reversed and the polar layers in register, which is locally Pbca, moving so that the threefold oxygens pass through the cations' plane, into the next tetrahedron along c, in ZrO₂, on its own relaxed lattice, with a defect at (0, 0, 0) and (−0.25, −0.25, −0.25) of the non-polar parent's cell, in a supercell of 168 sites, changing the defect", "The 180° wall on (010), with the tetragonal pattern reversed and the polar layers in register, which is locally Pbca, moving so that the threefold oxygens pass through the cations' plane, into the next tetrahedron along c, with La in place of a cation paired with a vacancy of O, with a charge of +1, at (0, 0, 0) and (−0.25, −0.25, −0.25) of the non-polar parent's cell, in a supercell of 168 sites, changing the crystal"], "lab_check": "No measured wall energy, barrier or binding energy was found for HfO₂ or ZrO₂, so these values are unchecked. Of the first twelve 180° walls calculated in Hf₀.₅Zr₀.₅O₂, the main method's lowest is the one that is locally Pbca, which is the one that has been imaged (PMC8814215). That is a weak test, since earlier calculations agree. A preprint's line scans find more La at two of HfO₂'s walls than in the domains (arXiv:2603.15041), and our mark, set beforehand, was that La paired with a vacancy binds by over 0.05 eV at more than half of the walls. It does so at four of the six that were calculated, one of them by only 0.07 eV, and the other two give no binding, since the vacancy hops. That too is weak, as it tests only a sign, and our rule for telling a hop was settled after those runs.", "doubts": ["Some of these results are doubtful; see the notes after them."], "frame": "The wall lies in the xy plane, with the domain A above it and B below, and a step moves it upwards, so that B grows. From the non-polar parent, A's cations are shifted against its anions towards +x, and B's towards −x, and at a 90° wall both towards +z as well. A row is a line of atoms along x.", "meanings": "The binding energy is how far the lowest of the wall's places lies below the defect deep in the domain that it prefers. It's about zero or negative for a defect that repels the wall. It's counted from the named site, and another may be far lower even in a domain. The highest climb is the largest rise from any place to a later one as the wall passes, where steps beyond those calculated are taken to have the clean barrier.", "binding_energy_eV": {"r²SCAN+rVV10": -0.019, "r²SCAN": -0.019, "PBEsol": -0.018, "LDA": -0.019, "HSE06": -0.019}, "energy_deep_in_B_less_that_deep_in_A_eV": {"r²SCAN+rVV10": -1.29, "r²SCAN": -1.242, "PBEsol": -1.166, "LDA": -1.291, "HSE06": -1.27}, "clean_wall's_barrier_eV": {"r²SCAN+rVV10": 0.656, "r²SCAN": 0.688, "PBEsol": 0.65, "LDA": 0.69, "HSE06": 0.768}, "barrier_of_the_step_through_the_defect_upwards_and_downwards_eV": {"r²SCAN+rVV10": [0.632, 1.832], "r²SCAN": [0.677, 1.848], "PBEsol": [0.641, 1.739], "LDA": [0.645, 1.85], "HSE06": [0.749, 1.963]}, "highest_climb_to_pass_the_defect_upwards_and_downwards_eV": {"r²SCAN+rVV10": [0.765, 1.946], "r²SCAN": [0.807, 1.929], "PBEsol": [0.753, 1.816], "LDA": [0.782, 1.981], "HSE06": [0.893, 2.041]}, "agreement": "Every method puts the defect's binding energy to the wall within 0.02 of zero. The methods agree on the sign of the barrier of the step through the defect, as the mean of its two directions, less the clean wall's, and span 8% of the largest value. The methods agree on the sign of the highest climb to pass the defect, in the harder direction, less the clean wall's barrier, and span 10% of the largest value.", "as_the_wall_passes": {"states": ["defect deep in A", "wall 8.2 Å below the pair's middle", "top of band 1", "wall 3.2 Å below the pair's middle", "top of band 2", "wall 1.9 Å above the pair's middle, in a changed form", "top of band 3", "wall 6.9 Å above the pair's middle", "defect deep in B"], "energies_eV": {"r²SCAN+rVV10": [0.0, 0.009, 0.641, -0.014, 0.618, -1.214, -0.449, -1.271, -1.29], "r²SCAN": [0.0, 0.01, 0.687, -0.015, 0.662, -1.187, -0.38, -1.223, -1.242], "PBEsol": [0.0, 0.009, 0.629, -0.009, 0.633, -1.106, -0.353, -1.148, -1.166], "LDA": [0.0, 0.007, 0.644, -0.007, 0.638, -1.212, -0.429, -1.272, -1.291], "HSE06": [0.0, 0.012, 0.771, -0.016, 0.733, -1.23, -0.337, -1.251, -1.27]}}, "in_r²SCAN+rVV10": {"clean_wall_energy_mJ_per_m2": -23, "single_domain": {"lattice_Å": {"a": 5.271, "b": 5.06, "c": 5.083}, "change_of_polarisation_as_the_wall_passes_by_Berry_phases_µC_per_cm2": 132.8}, "deep_in_A": {"La in place of Zr": {"distances_to_the_nearest_counter_ions_Å": [2.24, 2.31, 2.38, 2.4, 2.4, 2.44, 2.46, 3.42], "Bader_charge": 2.14}, "a vacancy of O": {"distances_of_the_nearest_counter_ions_from_the_empty_site_Å": [2.34, 2.39, 2.39, 3.2]}, "from_the_first_part_to_the_second_Å": [-1.84, -2.02, -1.66], "furthest_move_of_a_host_atom": "Zr, by 0.30 Å"}, "deep_in_B": {"La in place of Zr": {"distances_to_the_nearest_counter_ions_Å": [2.33, 2.39, 2.42, 2.42, 2.45, 2.47, 2.51, 2.58], "Bader_charge": 2.15}, "a vacancy of O": {"distances_of_the_nearest_counter_ions_from_the_empty_site_Å": [2.19, 2.31, 2.4, 3.25]}, "from_the_first_part_to_the_second_Å": [1.81, 3.29, -1.59], "furthest_move_of_a_host_atom": "O, by 1.06 Å"}, "at_the_lowest_of_the_wall's_places": {"La in place of Zr": {"distances_to_the_nearest_counter_ions_Å": [2.32, 2.39, 2.42, 2.42, 2.44, 2.47, 2.5, 2.59], "Bader_charge": 2.15}, "a vacancy of O": {"distances_of_the_nearest_counter_ions_from_the_empty_site_Å": [2.18, 2.31, 2.4, 3.26]}, "from_the_first_part_to_the_second_Å": [1.82, 3.29, -1.59], "furthest_move_of_a_host_atom": "O, by 1.07 Å"}}, "from_the_last_filled_level_to_the_first_empty_one_on_the_k-mesh_deep_in_A_deep_in_B_and_at_the_lowest_place_eV": {"about": "The charged sheet bends the bands across this cell, which can narrow these by 1 eV or more, and in a squat cell its images can widen them. So they're neither the crystal's gap nor a lone defect's level.", "r²SCAN+rVV10": [3.44, 4.01, 4.0], "HSE06": [4.51, 5.1, 5.09], "with_the_walls_and_no_defect": {"r²SCAN+rVV10": 4.53, "HSE06": 5.66}}, "structure_in_r²SCAN+rVV10": {"about": "The atoms within 3.9 Å of the first-named part of the defect at the lowest of the wall's places, in Å from it.", "atoms": ["La 0.000 0.000 0.000", "O 1.366 -1.395 1.262", "O -1.364 1.236 1.532", "O -1.246 -1.592 1.326", "O 1.337 1.334 1.513", "O -1.201 1.722 -1.253", "O 1.626 1.335 -1.292", "O -1.611 -1.308 -1.403", "O 1.452 -1.630 -1.388", "Zr -2.637 2.384 0.202", "Zr -0.101 -2.499 -2.573", "Zr -2.532 -0.261 2.543", "Zr 2.683 2.411 0.216", "Zr -2.520 0.069 -2.597", "Zr 2.549 -0.115 -2.579", "Zr 2.558 -0.258 2.572", "O -0.664 -0.732 3.519", "Zr 0.055 -2.572 2.616", "Zr 0.008 2.681 2.506", "O -3.478 0.699 -0.948", "Zr -2.400 -2.861 0.216", "O -0.762 -3.569 -0.916", "Zr 2.446 -2.887 0.202", "Zr -0.116 2.681 -2.685"]}, "notes_on_the_results": {"doubts": ["In 1 of the 6 relaxed structures, which are marked below, a host atom lies over 1 Å from its place in the clean cell, so the defect has changed its form there. Any value that rests on them includes that change, which in so narrow a cell can take in a whole layer of oxygen. Such a layer can be half reversed, so the wall's stated distances are then only nominal, a lower form at one place may have been refused as another's, and one step's barrier isn't like for like with other defects'."]}, "run_times": ["r²SCAN+rVV10 relaxation of the unit cell in our DFT code, with starts or steps proposed by the learned potential PET-MAD, and its Berry phases (12 atoms): 42 s on 8 vCPUs (AMD EPYC).", "r²SCAN+rVV10 relaxations and elastic bands of a clean wall in our DFT code, with starts or steps proposed by the learned potential PET-MAD and a rough term for long-range fields (84 atoms): 971 s on 16 vCPUs (AMD EPYC).", "r²SCAN+rVV10 single points in our DFT code, with a search for lower electronic states, 3 runs (84 to 168 atoms): 196 to 970 s each on 16 vCPUs (AMD EPYC).", "r²SCAN+rVV10 relaxations and elastic bands of the clean wall in the defect's cell, in our DFT code, with starts or steps proposed by the learned potential PET-MAD (168 atoms): 1,750 s on 16 vCPUs (AMD EPYC).", "r²SCAN+rVV10 relaxations of the defect with the wall at one place, in our DFT code, with starts or steps proposed by the learned potential PET-MAD, 6 runs (167 atoms): 182 to 588 s each on 16 vCPUs (AMD EPYC, Intel Xeon).", "r²SCAN+rVV10 relaxations in our DFT code, where the defect's forms at the wall's places differed, from each other's, 2 runs (167 atoms): 515 to 985 s each on 16 vCPUs (AMD EPYC, Intel Xeon).", "a search by the learned potential PET-MAD for forms of the defect with one anion moved far, and r²SCAN+rVV10 relaxations in our DFT code of any low ones, 6 runs (167 atoms): 199 to 310 s each on 16 vCPUs (AMD EPYC, Intel Xeon).", "r²SCAN+rVV10 elastic bands of one step of the wall, in our DFT code, with starts or steps proposed by the learned potential PET-MAD, 3 runs (167 atoms): 1,746 to 2,682 s each on 16 vCPUs (Intel Xeon).", "r²SCAN relaxation of the unit cell in our DFT code, with starts or steps proposed by the learned potential PET-MAD, and its Berry phases (12 atoms): 49 s on 8 vCPUs (AMD EPYC).", "r²SCAN single points in our DFT code, with a search for lower electronic states, 2 runs (167 to 168 atoms): 416 to 1,768 s each on 16 vCPUs (AMD EPYC, Intel Xeon).", "PBEsol relaxation of the unit cell in our DFT code, with starts or steps proposed by the learned potential PET-MAD, and its Berry phases (12 atoms): 51 s on 8 vCPUs (AMD EPYC).", "PBEsol single points in our DFT code, with a search for lower electronic states, 2 runs (167 to 168 atoms): 216 to 376 s each on 16 vCPUs (Intel Xeon).", "LDA relaxation of the unit cell in our DFT code, with starts or steps proposed by the learned potential PET-MAD, and its Berry phases (12 atoms): 42 s on 8 vCPUs (AMD EPYC).", "LDA single points in our DFT code, with a search for lower electronic states, 2 runs (167 to 168 atoms): 178 to 222 s each on 16 vCPUs (AMD EPYC).", "HSE06 relaxation of the unit cell in our DFT code, with starts or steps proposed by the learned potential PET-MAD (12 atoms): 51 s on 8 vCPUs (AMD EPYC).", "HSE06 single points in our DFT code, with a search for lower electronic states, 2 runs (167 to 168 atoms): 2,705 to 10,092 s each on 16 vCPUs (AMD EPYC, Intel Xeon)."]}